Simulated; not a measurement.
{"reaction": "Ir(allyl)(CO)2 → Ir(CO)2 + allyl", "what": "Loss of allyl from (allyl)dicarbonyliridium as a radical, in the gas", "ligands": {"allyl": "allyl", "CO": "carbonyl"}, "about": "Each species is calculated as one uncharged molecule in vacuum, in its lowest form found, whatever its form in a real solid, liquid or vapour. Molecules are chosen to fill series, and some have never been made.", "series": ["Loss of X from Ir(CO)2X as a radical, in the gas"], "method": {"program": "The DFT code, in Gaussian basis sets, with all electrons and scalar relativity (X2C).", "structures": "Shapes, conformers and spins were searched with the learned potential OrbMol-v2. The lowest few of each spin were then relaxed in PBE0-D3(BJ), which also gave the harmonic vibrations. That used x2c-TZVPPall on C and H, and the energies' basis on other atoms.", "energies": "Single points on those structures, each with a search for lower electronic states, in x2c-TZVPPall (quadruple zeta from K on) with added diffuse functions, and with no counterpoise correction. Open shells are unrestricted, and so is a singlet where that lowers it. Each species has the spin that is lowest in ωB97M-V, which is the main method. ωB97M(2) is a double hybrid. Its second-order term can fail badly for a partly filled d shell, above all in the first row.", "CCSD(T)": "On restricted Hartree–Fock orbitals, in x2c-TZVPPall, plus MP2's change on going to x2c-QZVPPall with added diffuse functions. Hf to Hg instead have cc-pwCVTZ-PP and cc-pwCVQZ-PP, with core potentials. The valence is correlated, with any shells just under it, and the rest is frozen. It isn't extrapolated to a complete basis. Where CCSD(T)'s reference wasn't Hartree–Fock's lowest determinant, both runs of MP2 kept that reference, by maximum overlap. ", "thermal_terms": "An ideal gas at 1 bar, of rigid rotors with PBE0-D3(BJ)'s unscaled harmonic vibrations. The entropy of modes under about 100 cm⁻¹ is damped by Grimme's formula. Only one conformer counts, so entropies and free energies of floppy molecules are rough. All the methods share these terms, and the spin–orbit shift.", "charges_and_bond_orders": "Intrinsic charges and spin populations come from the DFT code's own form of intrinsic atomic orbitals, and bond orders are Wiberg–Mayer indices in similar orbitals.", "spin_orbit_coupling": "Its shift is that of self-consistent two-component PBE0, in a triple-zeta basis with spin–orbit core potentials on heavy atoms. A light degenerate radical has its first-order lowering instead, and a free F, Cl or Br atom has its hydride's shift plus that lowering (an atom's from the DFT code's built-in PBE atom)."}, "check_against_measurements": "This reaction counts as unchecked, as the check had too few cases like it. On 30 measured transition metals' bond enthalpies (nearly all to F, Cl or methyl, and none of them to Zr or Hf), ωB97M-V is off by a mean of 18 kJ/mol (4.8%), and passes the marks that were set beforehand.", "check_of_the_search": "Of 139 random reactions that were searched again, with 2.5 times the effort and other random starts, 0 of 263 species and 2 of 32 saddles came out over 4 kJ/mol lower. The largest fall in a barrier was 41 kJ/mol (13%). The reaction enthalpies moved by a mean of 0.1 kJ/mol (0.04%). That leaves out 1 whose repeat hadn't ended.", "doubts": ["Some of these results are doubtful; see the notes after them."], "products_less_reactants": {"enthalpy_at_298_K_kJ_per_mol": {"ωB97M-V": 324.1, "PBE0-D3(BJ)": 333.3, "r²SCAN-D4": 327.1, "ωB97M(2)": 361.9, "CCSD(T)": 339.6}, "agreement": "The 5 values agree on its sign. They span 38 kJ/mol, or 12% of ωB97M-V's.", "its_parts_kJ_per_mol": {"ωB97M-V electronic energy": 364.2, "spin–orbit shift": -29.4, "PBE0-D3(BJ) zero-point energy": -15.3, "heating to 298 K": 4.6}, "PBE0-D3(BJ)_entropy_at_298_K_J_per_mol_K": 175, "ωB97M-V_Gibbs_energy_at_1_bar_kJ_per_mol": {"298 K": 272, "500 K": 236, "700 K": 201}, "D3(BJ)_dispersion's_part_of_PBE0's_value_kJ_per_mol": 13.0}, "the_broken_bond_in_PBE0-D3(BJ)": {"ligand": "allyl", "binds": "by 3 of its 3 possible donor atoms", "distances_Å": {"Ir–C": [2.176, 2.191, 2.191]}, "sum_of_those_bonds'_orders": 1.04, "ligand's_intrinsic_charge_e": -0.28, "ligand's_Bader_charge_e": -0.17, "electronic_energy_to_part_the_unrelaxed_fragments_kJ_per_mol": 457, "their_relaxation_afterwards_kJ_per_mol": {"the rest": -45, "the ligand": -39}}, "ceilings_on_the_rate": {"method": "A rough ceiling, as no path was searched: the equilibrium constant, times the rate at which the two products would rejoin if every collision of hard spheres 5 Å across did so, and at most kT/h. A barrier to rejoining, a change of spin or the need to line up makes the real rate lower, perhaps by powers of ten. It's the forward rate alone, in the high-pressure limit, so a small molecule at a reactor's pressure can be far slower, and a surface far faster. The rates aren't checked against measurements, and an error of 10 kJ/mol changes one 8-fold at 300 °C. The methods share their entropies, whose error can be tenfold too, and isn't in the spread.", "200 °C": {"log10_of_the_rate_per_s": {"ωB97M-V": -16.8, "PBE0-D3(BJ)": -17.8, "r²SCAN-D4": -17.1, "ωB97M(2)": -21.0, "CCSD(T)": -18.5}, "spread_across_methods_in_powers_of_ten": 4.2, "in_ωB97M-V": {"set_by": "the products' parting", "ΔH_kJ_per_mol": 324, "log10_of_the_prefactor_of_exp(−ΔH/RT)_per_s": 19.0}}, "300 °C": {"log10_of_the_rate_per_s": {"ωB97M-V": -10.6, "PBE0-D3(BJ)": -11.4, "r²SCAN-D4": -10.8, "ωB97M(2)": -14.0, "CCSD(T)": -12.0}, "spread_across_methods_in_powers_of_ten": 3.4, "in_ωB97M-V": {"set_by": "the products' parting", "ΔH_kJ_per_mol": 324, "log10_of_the_prefactor_of_exp(−ΔH/RT)_per_s": 18.9}}, "400 °C": {"log10_of_the_rate_per_s": {"ωB97M-V": -6.2, "PBE0-D3(BJ)": -6.9, "r²SCAN-D4": -6.4, "ωB97M(2)": -9.1, "CCSD(T)": -7.4}, "spread_across_methods_in_powers_of_ten": 2.9, "in_ωB97M-V": {"set_by": "the products' parting", "ΔH_kJ_per_mol": 323, "log10_of_the_prefactor_of_exp(−ΔH/RT)_per_s": 18.9}}}, "species": [{"species": "Ir(allyl)(CO)2", "name": "(allyl)dicarbonyliridium", "formula": "C5H5IrO2", "spin": "singlet", "spins_tried": ["singlet", "triplet"], "starts_relaxed": {"by the learned potential": 30, "by DFT, until clearly higher": 4}, "in_PBE0-D3(BJ)": {"bonds_to_the_centre": [{"ligand": "allyl", "count": 1, "binds": "by 3 of its 3 possible donor atoms", "distances_Å": {"Ir–C": [2.176, 2.191, 2.191]}, "sum_of_those_bonds'_orders": 1.04, "ligand's_intrinsic_charge_e": -0.28}, {"ligand": "CO", "count": 2, "distances_Å": {"Ir–C": 1.863}, "bond_order": 1.05, "relaxed_force_constant_N_per_m": 384, "ligand's_intrinsic_charge_e": -0.07}], "angles_degrees": {"C–Ir–C": [95], "C–Ir–allyl": [132]}, "centre's_charge_e": {"intrinsic": 0.42, "Bader": 0.48}, "dipole_moment_D": 2.84, "highest_filled_level_eV": -6.72, "orbital_gap_eV": 4.78, "zero_point_energy_kJ_per_mol": 231.5, "entropy_at_298_K_J_per_mol_K": 391, "strongest_harmonic_infrared_bands_[cm⁻¹,km/mol]": [[493, 14], [526, 55], [595, 55], [2096, 1144], [2155, 780]], "atoms_Å": "Ir 0.000 0.000 0.000; C 1.249 -0.880 1.571; C 2.017 -0.712 0.401; C 1.590 -1.265 -0.822; H 1.524 -0.328 2.460; H 0.727 -1.817 1.746; H 2.774 0.066 0.384; H 1.094 -2.232 -0.835; H 2.120 -1.001 -1.727; C -1.212 0.899 1.093; O -1.943 1.449 1.777; C -0.829 0.465 -1.603; O -1.321 0.746 -2.594"}}, {"species": "Ir(CO)2", "name": "dicarbonyliridium", "formula": "C2IrO2", "spin": "doublet", "⟨S²⟩_in_ωB97M-V": 0.754, "starts_relaxed": {"by the learned potential": 16, "by DFT, until clearly higher": 6}, "in_PBE0-D3(BJ)": {"bonds_to_the_centre": [{"ligand": "CO", "count": 2, "distances_Å": {"Ir–C": 1.907}, "bond_order": 0.9, "relaxed_force_constant_N_per_m": 294, "ligand's_intrinsic_charge_e": -0.01}], "angles_degrees": {"C–Ir–C": [180]}, "centre's_charge_e": {"intrinsic": 0.02, "Bader": 0.24}, "centre's_intrinsic_spin_population": 1.06, "dipole_moment_D": 0.0, "highest_filled_level_eV": -6.59, "orbital_gap_eV": 3.29, "zero_point_energy_kJ_per_mol": 42.4, "entropy_at_298_K_J_per_mol_K": 309, "strongest_harmonic_infrared_bands_[cm⁻¹,km/mol]": [[419, 161], [2113, 2260]], "atoms_Å": "Ir 0.000 0.000 0.000; C -1.595 0.411 0.961; O -2.544 0.655 1.533; C 1.595 -0.411 -0.962; O 2.544 -0.655 -1.534"}}, {"species": "allyl", "name": "allyl radical", "formula": "C3H5", "smiles": "[CH2]C=C", "spin": "doublet", "⟨S²⟩_in_ωB97M-V": 0.783}], "notes_on_the_results": {"doubts": ["Ir(CO)2 has a degenerate ground state, whose spin–orbit lowering (about 42 kJ/mol to first order) is treated only roughly, and may be missed in part or wholly. Every method shares that error.", "The DFT code warned of allyl in CCSD(T) (reference not lowest), so that method's value is less sure."]}, "run_times": ["search over shapes, conformers and spins, with the learned potential OrbMol-v2, 3 runs (5 to 13 atoms): 24 to 71 s each on 4 vCPUs (AMD EPYC, Intel Xeon).", "PBE0-D3(BJ) relaxations and vibrations, in the DFT code (13 atoms): 423 s on 8 vCPUs (AMD EPYC).", "single points in four functionals, with PBE0's charges and bond orders, in the DFT code (13 atoms): 111 s on 8 vCPUs (AMD EPYC).", "PBE0-D3(BJ) relaxations and vibrations, in the DFT code, 2 runs (5 to 8 atoms): 36 to 2,210 s each on 4 vCPUs (AMD EPYC).", "single points in four functionals, with PBE0's charges and bond orders, in the DFT code, 2 runs (5 to 8 atoms): 14 to 365 s each on 4 vCPUs (AMD EPYC).", "PBE0 single points without and with spin–orbit coupling, in the DFT code, 3 runs (5 to 13 atoms): 6 to 34 s each on 4 vCPUs (AMD EPYC).", "CCSD(T) in a triple-zeta basis, and MP2 in a quadruple-zeta one, in the DFT code (13 atoms): 223 s on 16 vCPUs (AMD EPYC).", "CCSD(T) in a triple-zeta basis, and MP2 in a quadruple-zeta one, in the DFT code, 3 runs (5 to 8 atoms): 27 to 175 s each on 8 vCPUs (AMD EPYC).", "PBE0-D3(BJ) single points of the two unrelaxed fragments, in the DFT code (5 atoms): 8 s on 4 vCPUs (AMD EPYC)."]}